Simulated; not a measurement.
{"formula": "RbPbI3", "space_group": "Pnma", "property": "effective masses", "method": {"name": "r²SCAN+rVV10 without spin–orbit coupling or phonons, as the bare bands' conductivity masses, averaged over each edge's carriers at 300 K", "program": "The DFT code and BoltzTraP2 26.3.1", "known_error": "Without spin–orbit coupling, masses in compounds of Tl, Pb, Bi, Po or At can be far off, and in our tests on two lead chalcogenides were about four times the measured ones or more."}, "notes": ["A carrier's mass is the harmonic mean over directions.", "The distance to the next band is the least at one k-point, among the states within 0.1 eV of the edge.", "Spin–orbit coupling on its heavy atoms can change the masses markedly.", "Coordinates of k are in the reciprocal axes of the conventional cell.", "The remaining notes are on the crystal's structure and ground state.", "Without spin–orbit coupling, the gap in r²SCAN+rVV10 of a halide of Tl or Pb is typically about 10% too narrow.", "With spin–orbit coupling a gap in r²SCAN+rVV10 is usually too narrow, so it needn't be nearer the real one than the gap without."], "caution": "The crystal's structure or ground state is in some doubt; see the notes after the results.", "values": {"electron_mass_mₑ": 0.54, "electron_masses_by_direction_mₑ": {"along b": 0.23, "along a": 0.87, "along c": 32}, "electron_density_of_states_mass_mₑ": 1.5, "effective_density_of_conduction_states_at_300_K_per_cm3": 4.4e+19, "conduction_bottom_at": "zone-boundary point k = (0.5, 0, 0)", "distance_to_the_next_conduction_band_eV": 0.0, "hole_mass_mₑ": 1.3, "hole_masses_by_direction_mₑ": {"along c": 1.1, "along b": 1.4, "along a": 1.5}, "hole_density_of_states_mass_mₑ": 2.1, "effective_density_of_valence_states_at_300_K_per_cm3": 7.5e+19, "valence_top_at": "near k = (0, 0.17, 0)", "distance_to_the_next_valence_band_eV": 0.0}, "structure": {"cell": {"a": 10.233, "b": 4.769, "c": 17.35}, "sites": [["Rb", "4c", 0.0866, 0.25, 0.1748], ["Pb", "4c", 0.3342, 0.25, 0.9412], ["I", "4c", 0.1917, 0.25, 0.7847], ["I", "4c", 0.3429, 0.25, 0.5104], ["I", "4c", 0.4722, 0.25, 0.1165]], "relaxed_in": "r²SCAN+rVV10", "starting_structure": "a calculated one from the Materials Project"}, "ground_state": {"method": "r²SCAN+rVV10", "program": "dft", "energy_above_hull_meV_per_atom": 0, "magnetic_order": "none"}, "notes_on_the_results": {"notes": ["Two bands meet at the conduction bottom, to within 5 meV.", "The remaining notes are on the crystal's structure and ground state.", "The ground state's band edges weren't searched for again with spin–orbit coupling, so its gap with that may be too wide."]}, "run_times": {"this_property": ["r²SCAN+rVV10 single point with band energies, 6 runs (20 atoms, 12 k-points): from 13 s (bands at 22 k-points) to 2.0 min (bands at 320 k-points) on 16 vCPUs (AMD EPYC), summing to 6.1 min.", "r²SCAN+rVV10 single point with band energies (20 atoms, 12 k-points, bands at 2 k-points): 21 s on 4 vCPUs (AMD EPYC).", "BoltzTraP2, band interpolation and Boltzmann transport (20 atoms, 8 bands, 622 irreducible k-points): 12 s on 4 vCPUs (AMD EPYC).", "Together these used 1.7 vCPU-hours."]}}